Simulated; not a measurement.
{"formula": "Zn2P2Se6", "space_group": "R-3", "property": "large polarons", "method": {"name": "r²SCAN+rVV10, by Fröhlich's model and Feynman's solution of it, from the band masses, the Born charges and the vibrations at Γ, with the response to a field in r²SCAN", "program": "dft", "known_error": "In our tests on six simple semiconductors and halides, the electrons' coupling lay within 20% of the value that follows from measurements in five (listed by Devreese, arXiv:cond-mat/0004497) and was half of it in CuCl (whose measured phonon we took from memory), and holes, edges of d or f bands and compounds of Pb, Bi or Po weren't tested."}, "notes": ["Spin–orbit coupling is left out. Where an edge is made of the levels of Se, other than s levels, it can change that carrier's mass severalfold, and the other values change with the mass.", "Masses are in electron masses, at the polar phonons' energy from each band edge, and α is the Fröhlich coupling. The model leaves out short-range forces, which can trap a carrier whatever its α.", "Here k is in the reciprocal vectors of the cell that is given.", "The remaining notes are on the crystal's structure and ground state.", "The gap in r²SCAN+rVV10 is typically 20 to 30% too narrow, by our tests."], "structure": {"cell": {"a": 6.277, "c": 20.019}, "sites": [["Zn", "6c", 0, 0, 0.1675], ["P", "6c", 0, 0, 0.4445], ["Se", "18f", 0.0035, 0.3313, 0.917]], "relaxed_in": "r²SCAN+rVV10", "starting_structure": "a calculated one from the Open Quantum Materials Database"}, "values": {"electron_frohlich_coupling": 0.768, "electron_polaron_binding_meV": 15, "electron_polaron_mass_m_e": 0.23, "hole_frohlich_coupling": 1.5, "hole_polaron_binding_meV": 29, "hole_polaron_mass_m_e": 1.0, "mean_longitudinal_polar_phonon_meV": 19}, "ground_state": {"method": "r²SCAN+rVV10", "program": "dft", "energy_above_hull_meV_per_atom": 0, "magnetic_order": "none"}, "notes_on_the_results": {"notes": ["ε∞ is 7.71 and ε₀ is 15.7, and 1/ε∞ − 1/ε₀, as a mean over directions, is 0.0617. The longitudinal polar modes that screen most lie between 14 and 55 meV. One mean stands for them only roughly.", "Electrons, at Γ: the conductivity mass is 0.19, and α uses ⟨√m⟩² = 0.22. Summed over the polar modes, α is 0.77, and with a mean phonon of 19 meV the length √(ħ/2mω) is 30.2 Å. The polaron is bound by 14.9 meV, and its mass is 0.23. With the band's anisotropy, the coupling is taken to add to the polaron's mass as α = 0.90 would in a round band. By direction and band, the masses run from about 0.14 to 0.68 or more, so one mass stands for them only roughly.", "Holes, at a point near k = (0.67, −0.34, 0.26): the conductivity mass is 0.66, and α uses ⟨√m⟩² = 0.88. Summed over the polar modes, α is 1.50, and with a mean phonon of 19 meV the length √(ħ/2mω) is 15.1 Å. The polaron is bound by 29.2 meV, and its mass is 1.0. With the band's anisotropy, the coupling is taken to add to the polaron's mass as α = 2.21 would in a round band. By direction and band, the masses run from about 0.37 to 10 or more, so one mass stands for them only roughly.", "The remaining notes are on the crystal's structure and ground state.", "An estimate puts this formula's other structure higher. It rests on a stored DFT result in the DFT code's r²SCAN, shifted by a fit to the scale of the DFT code's r²SCAN+rVV10. Only the shift depends on a structure that a learned potential relaxed."]}, "run_times": {"this_property": ["r²SCAN+rVV10 finite-difference Γ-point phonons with their ground state (10 atoms, 81 k-points): 59 s on 16 vCPUs (AMD EPYC).", "r²SCAN DFPT permittivity and Born charges with their ground state (10 atoms, 81 k-points, further k-points of its own for the field's response): 41 s on 16 vCPUs (AMD EPYC).", "r²SCAN+rVV10 single point with band energies, 2 runs (10 atoms, 50 k-points): 8 s (bands at 77 k-points) and 17 s (bands at 393 k-points) on 16 vCPUs (AMD EPYC).", "r²SCAN+rVV10 single point with band energies (10 atoms, 50 k-points, bands at 1 k-point): 7 s on 4 vCPUs (AMD EPYC).", "Together these used 34 vCPU-minutes."]}}